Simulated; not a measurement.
{"formula": "PbV2(P2O7)2", "space_group": "P-1", "property": "orbital make-up of the electronic states", "method": {"name": "r²SCAN+U (U = 1 eV on V), with Löwdin's projections of the states", "program": "our DFT code", "known_error": "In our tests on eleven compounds of Cr to Ni, VASP's U, which acts on other orbitals than our DFT code's, gave the d states 1 to 9 points more of the valence edge, in one made the lowest empty state another band's, and moved the d states' centre up by up to 0.4 eV and the anion's p down by up to 0.6 in the five where those were compared, while another choice of orbitals often changes a share by 10 to 60% of itself."}, "notes": ["Our DFT code projects the states on free atoms' orbitals, made orthogonal by Löwdin's method, and our own script averages over energy, so counts and shares are approximate.", "A shell's centre is the mean energy of the middle 80% of its filled states, over all its element's atoms, and its marks are the means around their 10% and 90% points. Its count includes its share of the bonds, so a formally empty shell has one too.", "Energies are from the valence-band top, and states are counted down to −12 eV, or −17 for Pb 6s. A shell may have gaps between its marks, so its centre is a mean and needn't be a level. Weight in a distant band can pull a mark far out, and the centre too.", "The U lowers the filled states of the shell that it acts on and raises the empty ones, so these figures depend on its size.", "The shares of the highest filled and the lowest empty state are means over any states that are degenerate with them. Those within 0.3 eV can differ, since a flatter band nearby can outweigh that state.", "The rest of the states lies in shells that aren't named, such as most elements' outer s, or in no orbital, as between the atoms. Most metals' empty p shells aren't projected on, so their neighbours' counts and shares take in part of that weight.", "These states are calculated without spin–orbit coupling, which would split Pb 6p.", "The remaining notes are on the crystal's structure and ground state.", "In our tests on oxides, the gap in r²SCAN with a U missed measured ones by 0.5 eV on average, and was about as often too wide as too narrow.", "r²SCAN+U can choose the wrong magnetic order, or give one to a crystal that really has none."], "caution": "Some of these results are doubtful; see the notes after them.", "structure": {"cell": {"a": 4.821, "b": 7.137, "c": 7.925, "alpha": 89.37, "beta": 87.33, "gamma": 73.77}, "sites": [["Pb", "1a", 0, 0, 0], ["V", "1b", 0, 0, 0.5], ["V", "1e", 0.5, 0.5, 0], ["P", "2i", 0.0248, 0.3864, 0.2498], ["P", "2i", 0.3831, 0.2259, 0.7048], ["O", "2i", 0.0835, 0.2063, 0.3565], ["O", "2i", 0.1262, 0.6474, 0.9104], ["O", "2i", 0.1804, 0.0945, 0.7082], ["O", "2i", 0.2, 0.4411, 0.6496], ["O", "2i", 0.2948, 0.4473, 0.2063], ["O", "2i", 0.3781, 0.8285, 0.4288], ["O", "2i", 0.4811, 0.2395, 0.8856]], "relaxed_in": "r²SCAN+U (U = 1 eV on V)", "starting_structure": "a measured one from the Crystallography Open Database"}, "values": {"filled_shells": {"Pb 6s": {"electrons_per_atom": 1.9, "centre_eV": -6.91, "lower_mark_eV": -9.2, "upper_mark_eV": -2.5}, "Pb 6p": {"electrons_per_atom": 0.7, "centre_eV": -5.27, "lower_mark_eV": -8.0, "upper_mark_eV": -3.0}, "V 3d": {"electrons_per_atom": 3.0, "centre_eV": -2.39, "lower_mark_eV": -7.2, "upper_mark_eV": -0.2}, "P 3p": {"electrons_per_atom": 1.1, "centre_eV": -7.12, "lower_mark_eV": -10.5, "upper_mark_eV": -4.0}, "O 2p": {"electrons_per_atom": 5.0, "centre_eV": -4.74, "lower_mark_eV": -8.4, "upper_mark_eV": -2.4}}, "shares_within_0.3_eV_of_the_valence_band_top_percent": {"V 3d": 74, "O 2p": 23, "P 3p": 1, "the rest": 2}, "shares_within_0.3_eV_of_the_conduction_band_bottom_percent": {"V 3d": 85, "O 2p": 11, "P 3p": 2, "the rest": 2}, "shares_of_the_highest_filled_state_percent": {"V 3d": 69, "O 2p": 29, "the rest": 2}, "shares_of_the_lowest_empty_state_percent": {"V 3d": 86, "O 2p": 10, "P 3p": 2, "Pb 6p": 1, "the rest": 2}, "other_spins_edge_below_the_valence_band_top_eV": 1.87, "other_spins_edge_above_the_conduction_band_bottom_eV": 0.99, "top_and_bottom_have_opposite_spins": false}, "ground_state": {"method": "r²SCAN+U", "program": "our DFT code", "energy_above_hull_meV_per_atom": 0, "magnetic_order": "ferromagnetic", "kind_of_order_is_decided_in_this_method": false}, "notes_on_the_results": {"notes": ["What a shell has below the lowest energy that is counted, as in the 2s bands of N, O and F, is left out, so its count can be short. That limit may run through a band here, so the marks and centres of P 3p may depend on it.", "The remaining notes are on the crystal's structure and ground state.", "The magnetic order is undecided, since the lowest states are too close to rank with confidence.", "The gap depends on the order: in r²SCAN+U and on the same k-points, another state, with opposed spins and no net moment, has a gap that is 0.12 eV wider.", "The electrons with a U may settle in several states, and this is the lowest that a search found in this cell."]}, "run_times": {"this_property": ["Our DFT code, r²SCAN+U single point with density of states (21 atoms, 96 k-points, 672-point k-mesh for the density of states, spin-polarised): 98 s on 16 vCPUs (AMD EPYC)."]}}